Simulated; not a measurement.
{"formula": "KLu(CO3)2", "space_group": "C2/c", "property": "orbital make-up of the electronic states", "method": {"name": "r²SCAN, with Löwdin's projections of the states", "program": "our DFT code", "known_error": "In our tests on 61 crystals, our DFT code and VASP agreed within 0.05 eV on a centre and 1 point on a share nine times in ten, but another choice of orbitals often changes a share by 10 to 60% of itself, and typically moves a centre by 0.1 eV, or by 0.3 for an early metal's d and 0.7 for a metal's p."}, "notes": ["Our DFT code projects the states on free atoms' orbitals, made orthogonal by Löwdin's method, and our own script averages over energy, so counts and shares are approximate.", "A shell's centre is the mean energy of the middle 80% of its filled states, over all its element's atoms, and its marks are the means around their 10% and 90% points. Its count includes its share of the bonds, so a formally empty shell has one too.", "What a shell has below the lowest energy that is counted, as in the 2s bands of N, O and F, is left out, so its count can be short.", "Energies are from the valence-band top, and states are counted down to −12 eV, or −17 for K 3p. A shell may have gaps between its marks, so its centre is a mean and needn't be a level. Weight in a distant band can pull a mark far out, and the centre too.", "The shares of the highest filled and the lowest empty state are means over any states that are degenerate with them. Those within 0.3 eV can differ, since a flatter band nearby can outweigh that state.", "The rest of the states lies in shells that aren't named, such as most elements' outer s, or in no orbital, as between the atoms. Most metals' empty p shells aren't projected on, so their neighbours' counts and shares take in part of that weight.", "The d shell of Lu is wide enough to take in part of the neighbours' states, so its weight in the filled states can be too high.", "r²SCAN puts Lu's filled 4f levels too high, so their centre is too shallow, and their share of the highest filled states can be too high.", "These states are calculated without spin–orbit coupling, which would split Lu 4f.", "The remaining notes are on the crystal's structure and ground state.", "The gap in r²SCAN is typically 20 to 30% too narrow, by our tests."], "values": {"filled_shells": {"K 3p": {"electrons_per_atom": 6.0, "centre_eV": -11.42, "lower_mark_eV": -11.5, "upper_mark_eV": -11.3}, "Lu 5d": {"electrons_per_atom": 1.2, "centre_eV": -4.28, "lower_mark_eV": -7.8, "upper_mark_eV": -1.1}, "Lu 4f": {"electrons_per_atom": 14.0, "centre_eV": -2.24, "lower_mark_eV": -2.5, "upper_mark_eV": -1.8}, "C 2p": {"electrons_per_atom": 1.4, "centre_eV": -6.02, "lower_mark_eV": -6.7, "upper_mark_eV": -5.3}, "O 2p": {"electrons_per_atom": 4.8, "centre_eV": -3.18, "lower_mark_eV": -7.2, "upper_mark_eV": -0.7}}, "shares_within_0.3_eV_of_the_valence_band_top_percent": {"O 2p": 95, "Lu 4f": 3, "Lu 5d": 1, "the rest": 1}, "shares_within_0.3_eV_of_the_conduction_band_bottom_percent": {"Lu 5d": 46, "C 2p": 38, "O 2p": 12, "the rest": 3}, "shares_of_the_highest_filled_state_percent": {"O 2p": 97, "Lu 5d": 2, "the rest": 1}, "shares_of_the_lowest_empty_state_percent": {"Lu 5d": 51, "C 2p": 38, "O 2p": 8, "the rest": 3}}, "structure": {"cell": {"a": 8.33, "b": 9.412, "c": 6.841, "beta": 110.12}, "sites": [["K", "4e", 0, 0.1202, 0.25], ["Lu", "4e", 0, 0.5926, 0.25], ["C", "8f", 0.2294, 0.374, 0.2506], ["O", "8f", 0.0813, 0.3811, 0.1008], ["O", "8f", 0.173, 0.2317, 0.7301], ["O", "8f", 0.2351, 0.022, 0.6206]], "relaxed_in": "r²SCAN", "starting_structure": "a calculated one from the Materials Project"}, "ground_state": {"method": "r²SCAN", "program": "our DFT code", "energy_above_hull_meV_per_atom": 0, "magnetic_order": "none"}, "notes_on_the_results": {"notes": ["The highest energy at which K 3p holds most of the states is −11.32 eV, and the next band begins 2.45 eV above that."]}, "run_times": {"this_property": ["Our DFT code, r²SCAN single point with density of states (20 atoms, 4×4×4 k-mesh, 9×9×9 k-mesh for the density of states): 29 s on 16 vCPUs (AMD EPYC)."]}}